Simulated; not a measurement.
{"material": "amorphous SiO₂/largely crystalline HfO₂ with an oxide layer of 75% La and 25% Rb", "family": "dipole layers between amorphous silica and largely crystalline hafnia", "design": {"dopant": "Rb", "codopant": "La", "share": 75}, "added_cations_1e14_per_cm2": {"La": 5.44, "Rb": 1.81}, "method": "Learned potentials made this structure. NEP89 quenched the two films, and PET-MAD relaxed them, and then, with every mass set to 25 u, melted the middle of the stack at 5000 K, held it at 3200 K for 4.5 ps, cooled it to 1400 K in 9 ps and then to 100 K, and relaxed it. r²SCAN at 500 eV (PAW, Γ point, dipole correction) then relaxed it for up to 12 steps, towards 0.12 eV/Å. Atoms tagged 0 stayed where the potentials put them, and those tagged 2 moved as one body. The undoped stacks' and crystalline oxides' values were calculated beforehand in the DFT code, with the same PAW files. A threshold shift is the vacuum step of a blank, which is the same stack with a layer of HfO₂, less this stack's.", "check_against_measurements": "This method missed its check: for six elements, differences between mean shifts were 0.32 V off, where 0.25 was allowed and predicting no change gives 0.44. That supports a large change's direction, and not its size. The other quantities are unchecked. No measured shift was compared for Rb.", "limits": "There is no silicon channel, gate metal or fixed charge, and the layer was put at the interface by hand. The potentials have no explicit long-range electrostatics. PET-MAD's energies favour large dipoles more than r²SCAN's do, so it probably exaggerates differences between layers. The slab's free faces can set its gap. The melt's height is fixed by an assumed volume for each oxide, which the added thickness mostly repeats.", "note": "This is one small glass. Its step scatters from glass to glass by 0.6 to 1.2 V, depending on the layer, so only the mean of many is a prediction. A state's shares are as the DFT code divides it among the atoms, and another division would give other shares.", "zero_of_the_shifts": "The blank only adds HfO₂ to HfO₂, which should shift nothing, yet its vacuum step lies 0.26 ± 0.05 V from that of the stack with no layer, for an unknown cause. So the zero of these shifts is unsure by about that much, and those from the blank were mostly more negative than the measured ones.", "threshold_shift_of_all_cells_V": {"mean": -1.153, "standard_error": 0.085, "cells": 126, "mean_from_the_stack_with_no_layer": -0.885}, "r2SCAN": {"vacuum_step_hafnia_less_silica_eV": -1.165, "slab_gap_eV": 4.02, "highest_filled_state_shares": {"O": 0.95, "Si": 0.03, "Hf": 0.01, "La": 0.01, "Rb": 0.0}, "lowest_empty_state_shares": {"O": 0.43, "Si": 0.0, "Hf": 0.57, "La": 0.0, "Rb": 0.0}, "threshold_shift_V": 0.063, "largest_force_left_eV_per_angstrom": 0.082, "dopants": {"La": {"effective_coordination_number": 5.66, "oxygen_bond_angstrom": 2.433, "share_of_its_oxygens_on_Si": 0.38, "share_of_its_oxygens_on_Hf": 0.62}, "Rb": {"effective_coordination_number": 7.11, "oxygen_bond_angstrom": 2.987, "share_of_its_oxygens_on_Si": 0.76, "share_of_its_oxygens_on_Hf": 0.24}}, "Si_O_Si_bridges": 44, "oxygens_on_one_Si": 8, "O_O_bonds": 0}, "structure_from_the_learned_potentials": {"cell_angstrom": [10.5, 10.5, 29.0], "elements": "O Si O Si O O Si Si O Si O Si O O O O Si O O O O Si Si O O O Si O O O O O Si O O O O Si O O O O Si O O Si Si Si O O O Si O O Si O O O O O O Si Si O O O O O Si Si Si Si O O O O O Hf O Hf O Hf O O O O Hf O O O Hf O O O Hf Hf O O O O O Hf O O O Hf O O O O O Hf Hf Hf Hf Hf Hf O O Hf O O O O Hf Hf O Hf O O Hf O Hf O O O O Hf Hf Hf O O O O O O O O La Rb La La O La O O La La O O Rb O", "tags": "110001111000001110101000011001101010100010010100000011001001111111111100121211121111221212211211111221221222122112122122212212122222111122121211111111111111111111", "positions_angstrom": [[3.366, 10.034, 15.768], [7.374, 4.883, 11.881], [5.775, 4.204, 5.292], [0.482, 7.724, 5.936], [7.397, 4.171, 7.302], [2.87, 3.851, 9.771], [5.827, 0.857, 9.809], [3.762, 3.345, 13.787], [5.655, 1.092, 11.398], [7.151, 4.893, 5.855], [1.87, 5.605, 8.171], [2.647, 4.184, 8.181], [4.549, 8.046, 6.193], [10.038, 4.964, 7.167], [6.608, 2.204, 9.286], [6.705, 5.3, 10.409], [6.316, 6.651, 9.614], [0.224, 9.252, 5.391], [7.632, 7.628, 9.424], [6.677, 8.81, 7.306], [7.097, 0.861, 13.542], [1.114, 0.074, 5.844], [10.056, 5.0, 5.536], [2.691, 8.866, 8.097], [0.391, 0.531, 7.212], [1.091, 4.698, 11.558], [2.661, 4.701, 11.154], [0.072, 7.45, 7.511], [1.223, 1.496, 5.063], [10.202, 5.939, 9.663], [0.813, 1.704, 11.83], [8.544, 4.627, 5.031], [3.053, 9.867, 9.363], [0.797, 4.043, 5.055], [1.86, 0.369, 9.734], [3.434, 2.932, 5.347], [6.884, 10.125, 9.668], [5.918, 7.465, 6.824], [4.088, 4.281, 7.446], [10.306, 6.548, 5.053], [5.404, 7.512, 10.649], [8.363, 1.619, 7.397], [0.286, 5.98, 8.192], [8.977, 4.709, 11.582], [2.669, 10.062, 5.897], [6.279, 1.938, 12.675], [9.507, 0.617, 8.019], [7.537, 9.067, 8.652], [5.611, 6.534, 8.117], [2.092, 7.518, 5.884], [8.942, 9.605, 8.124], [4.738, 3.371, 6.25], [0.487, 0.849, 14.474], [9.889, 1.075, 9.558], [7.131, 2.637, 7.787], [1.788, 3.089, 7.309], [8.617, 2.509, 16.269], [5.706, 2.26, 7.02], [6.842, 6.506, 5.887], [7.108, 5.895, 13.083], [4.424, 0.288, 9.181], [0.508, 0.543, 10.658], [3.931, 7.588, 11.313], [3.101, 6.248, 10.93], [3.869, 7.932, 12.876], [3.194, 8.854, 10.615], [2.336, 2.505, 13.977], [0.111, 9.73, 11.471], [1.474, 1.228, 13.261], [10.272, 5.636, 11.254], [1.808, 2.898, 5.671], [3.081, 8.616, 6.531], [3.824, 8.301, 18.223], [1.96, 9.018, 23.965], [0.758, 3.288, 17.266], [5.46, 9.016, 23.961], [8.662, 7.66, 19.597], [0.249, 6.876, 19.81], [8.975, 10.496, 20.304], [3.711, 2.618, 23.527], [3.556, 0.334, 18.282], [3.888, 1.601, 19.779], [2.518, 0.036, 12.99], [6.94, 9.769, 17.912], [3.713, 4.088, 22.136], [7.213, 4.087, 22.145], [7.165, 6.255, 19.416], [1.969, 6.575, 23.909], [5.894, 7.825, 19.84], [0.21, 4.091, 22.148], [7.21, 2.614, 23.531], [1.83, 2.562, 19.926], [5.516, 0.034, 20.333], [8.96, 6.574, 23.916], [3.981, 6.865, 19.72], [0.21, 1.228, 19.795], [6.357, 6.282, 17.527], [2.089, 7.828, 20.087], [1.743, 5.366, 20.35], [1.964, 3.767, 23.957], [7.215, 1.362, 21.945], [4.974, 9.773, 17.075], [3.719, 6.616, 21.95], [0.203, 1.365, 21.95], [3.417, 2.868, 18.054], [5.463, 5.205, 22.433], [0.208, 9.336, 22.151], [7.214, 6.614, 21.954], [0.182, 5.567, 18.28], [3.709, 9.336, 22.144], [8.959, 3.765, 23.965], [9.295, 3.864, 17.447], [1.932, 4.208, 18.698], [3.712, 7.867, 23.537], [2.108, 9.316, 18.714], [0.21, 7.87, 23.544], [8.961, 5.206, 22.44], [0.519, 8.147, 18.132], [5.462, 1.322, 23.897], [7.211, 7.866, 23.541], [3.71, 1.361, 21.945], [5.695, 0.985, 16.305], [7.213, 9.334, 22.146], [5.462, 6.572, 23.91], [10.228, 7.147, 16.513], [0.209, 2.618, 23.535], [5.64, 2.617, 19.613], [5.462, 10.45, 22.428], [0.213, 6.617, 21.959], [8.959, 9.017, 23.969], [1.959, 10.453, 22.433], [5.458, 3.764, 23.957], [7.207, 9.417, 19.793], [5.861, 8.838, 15.447], [1.933, 0.024, 20.346], [8.648, 5.026, 20.379], [1.959, 1.326, 23.901], [8.959, 10.454, 22.434], [7.5, 3.182, 20.145], [1.964, 5.207, 22.435], [5.523, 5.336, 20.294], [8.957, 1.323, 23.908], [9.234, 2.552, 19.285], [7.428, 4.185, 18.408], [0.752, 0.361, 18.061], [4.88, 2.177, 13.504], [3.566, 4.143, 12.375], [10.32, 6.928, 12.162], [1.296, 8.404, 13.131], [9.922, 3.666, 13.98], [7.016, 6.821, 15.385], [2.058, 1.444, 16.411], [6.941, 3.338, 12.261], [5.236, 4.019, 17.33], [0.974, 7.315, 15.105], [8.771, 8.278, 15.805], [7.872, 0.38, 15.877], [4.611, 10.061, 13.861], [4.168, 4.095, 15.129], [3.507, 5.477, 18.341], [8.111, 8.8, 12.071], [9.043, 5.474, 16.19]]}, "structure_after_r2SCAN": {"cell_angstrom": [10.5, 10.5, 29.0], "elements": "O Si O Si O O Si Si O Si O Si O O O O Si O O O O Si Si O O O Si O O O O O Si O O O O Si O O O O Si O O Si Si Si O O O Si O O Si O O O O O O Si Si O O O O O Si Si Si Si O O O O O Hf O Hf O Hf O O O O Hf O O O Hf O O O Hf Hf O O O O O Hf O O O Hf O O O O O Hf Hf Hf Hf Hf Hf O O Hf O O O O Hf Hf O Hf O O Hf O Hf O O O O Hf Hf Hf O O O O O O O O La Rb La La O La O O La La O O Rb O", "tags": "110001111000001110101000011001101010100010010100000011001001111111111100121211121111221212211211111221221222122112122122212212122222111122121211111111111111111111", "positions_angstrom": [[2.791, 9.621, 15.376], [7.332, 4.808, 11.734], [5.775, 4.204, 5.292], [0.482, 7.724, 5.936], [7.397, 4.171, 7.302], [2.834, 3.815, 9.752], [5.792, 0.864, 9.742], [3.722, 3.417, 13.666], [5.531, 1.097, 11.318], [7.151, 4.893, 5.855], [1.87, 5.605, 8.171], [2.647, 4.184, 8.181], [4.549, 8.046, 6.193], [10.038, 4.964, 7.167], [6.61, 2.209, 9.278], [6.735, 5.205, 10.244], [6.305, 6.627, 9.608], [0.224, 9.252, 5.391], [7.604, 7.637, 9.443], [6.677, 8.81, 7.306], [6.95, 0.761, 13.431], [1.114, 0.074, 5.844], [10.056, 5.0, 5.536], [2.691, 8.866, 8.097], [0.391, 0.531, 7.212], [1.052, 4.72, 11.538], [2.598, 4.74, 11.077], [0.072, 7.45, 7.511], [1.223, 1.496, 5.063], [10.183, 5.96, 9.655], [0.816, 1.83, 11.662], [8.544, 4.627, 5.031], [3.071, 9.904, 9.315], [0.797, 4.043, 5.055], [1.847, 0.366, 9.67], [3.434, 2.932, 5.347], [6.849, 10.127, 9.648], [5.918, 7.465, 6.824], [4.088, 4.281, 7.446], [10.306, 6.548, 5.053], [5.388, 7.379, 10.714], [8.363, 1.619, 7.397], [0.286, 5.98, 8.192], [8.955, 4.816, 11.605], [2.669, 10.062, 5.897], [6.218, 1.911, 12.573], [9.507, 0.617, 8.019], [7.537, 9.067, 8.652], [5.611, 6.534, 8.117], [2.092, 7.518, 5.884], [8.942, 9.605, 8.124], [4.738, 3.371, 6.25], [0.497, 0.731, 14.139], [9.867, 1.109, 9.532], [7.131, 2.637, 7.787], [1.788, 3.089, 7.309], [8.078, 2.18, 16.041], [5.706, 2.26, 7.02], [6.842, 6.506, 5.887], [6.839, 5.781, 12.886], [4.408, 0.35, 9.05], [0.508, 0.577, 10.594], [3.859, 7.555, 11.247], [3.011, 6.272, 10.743], [3.668, 7.85, 12.81], [3.357, 8.924, 10.552], [2.316, 2.54, 13.886], [0.104, 9.814, 11.47], [1.527, 1.305, 13.031], [10.275, 5.71, 11.26], [1.808, 2.898, 5.671], [3.081, 8.616, 6.531], [3.166, 7.999, 17.939], [1.307, 8.738, 23.678], [0.197, 3.042, 16.938], [4.807, 8.736, 23.674], [7.995, 7.44, 19.366], [-0.406, 6.582, 19.545], [8.316, 10.243, 20.013], [3.058, 2.338, 23.24], [2.951, 0.021, 17.971], [3.319, 1.282, 19.485], [2.588, 0.173, 12.663], [6.234, 9.555, 17.692], [3.06, 3.808, 21.849], [6.56, 3.807, 21.858], [6.544, 6.02, 19.199], [1.316, 6.295, 23.623], [5.233, 7.569, 19.616], [-0.443, 3.811, 21.862], [6.557, 2.334, 23.245], [1.187, 2.262, 19.626], [4.827, -0.229, 20.06], [8.307, 6.294, 23.63], [3.335, 6.608, 19.464], [-0.411, 0.946, 19.501], [5.762, 6.086, 17.329], [1.443, 7.535, 19.807], [1.072, 5.072, 20.077], [1.311, 3.487, 23.67], [6.561, 1.082, 21.659], [4.31, 9.352, 16.728], [3.066, 6.336, 21.664], [-0.45, 1.085, 21.664], [2.84, 2.604, 17.815], [4.81, 4.925, 22.146], [-0.445, 9.056, 21.864], [6.56, 6.334, 21.668], [-0.45, 5.298, 18.002], [3.056, 9.056, 21.858], [8.305, 3.485, 23.678], [8.718, 3.606, 17.143], [1.302, 3.919, 18.431], [3.059, 7.587, 23.251], [1.446, 9.016, 18.432], [-0.443, 7.59, 23.258], [8.307, 4.926, 22.154], [-0.197, 7.898, 17.926], [4.809, 1.042, 23.61], [6.558, 7.586, 23.254], [3.056, 1.081, 21.658], [5.03, 0.576, 15.856], [6.56, 9.054, 21.86], [4.809, 6.292, 23.624], [9.632, 6.893, 16.262], [-0.444, 2.338, 23.248], [5.077, 2.306, 19.313], [4.808, 10.17, 22.141], [-0.44, 6.337, 21.672], [8.305, 8.738, 23.682], [1.306, 10.174, 22.147], [4.805, 3.484, 23.671], [6.558, 9.154, 19.547], [5.39, 8.526, 15.209], [1.28, -0.283, 20.054], [8.047, 4.786, 20.11], [1.306, 1.046, 23.615], [8.306, 10.174, 22.148], [6.907, 2.917, 19.851], [1.31, 4.927, 22.148], [4.879, 5.038, 19.992], [8.304, 1.043, 23.621], [8.645, 2.304, 19.013], [6.867, 3.944, 18.135], [0.135, 0.089, 17.755], [4.875, 2.287, 13.417], [3.544, 4.22, 12.274], [10.379, 7.023, 12.125], [1.233, 8.536, 13.289], [9.538, 3.218, 13.762], [6.408, 6.474, 15.085], [1.608, 1.171, 16.204], [7.024, 3.224, 12.108], [4.649, 3.902, 17.218], [0.527, 7.221, 15.057], [8.212, 8.05, 15.542], [7.334, 0.026, 15.802], [4.511, 10.072, 13.638], [4.155, 4.293, 14.925], [2.84, 5.231, 18.098], [8.157, 8.731, 12.094], [8.481, 5.19, 15.864]]}, "run_times": ["melt and quench of 2 cells with the learned potential PET-MAD, 64 runs (162 atoms): 1,971 to 5,144 s each on 4 vCPUs (AMD EPYC, Intel Xeon).", "r²SCAN relaxation, 126 runs (162 atoms): 99 to 1,410 s each on 16 vCPUs (AMD EPYC, Intel Xeon).", "HSE06 single point, 4 runs (162 atoms): 381 to 1,614 s each on 16 vCPUs (AMD EPYC, Intel Xeon)."]}